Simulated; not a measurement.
{"formula": "Ta3O7F", "space_group": "Cmmm", "property": "relaxed structure and formation energy", "method": {"name": "r²SCAN", "program": "dft", "known_error": "On oxides and halides in our tests, it missed measured formation enthalpies by 0.07 eV per atom and volumes by 1% on average. Its competing phases and elements may have used one too. Put on one zero, their energies agreed within 0.13 meV per atom in nine of ten, but about one magnetic run in fifty ended in another state."}, "notes": ["The values with spin–orbit coupling rest on a further run, with no atom moved. All the others leave it out.", "The hull is built from a list of measured and predicted phases of these elements, in the same method. Most of those were relaxed by a learned potential and then loosely by DFT, which in a few left the potential's cell as it was.", "In our tests the cohesive energies of 22 transition metals missed by 0.4 eV per atom on average, and a compound carries its elements' errors in proportion.", "A label such as Ta1 counts that element's sites, in the structure's order.", "The formation energy is relative to bcc Ta, O₂ molecules and F₂ molecules.", "The relaxed crystal is itself among the listed phases, one from the Materials Project.", "The gap in r²SCAN is typically 20 to 30% too narrow, by our tests."], "caution": "Some of these results are doubtful; see the notes after them.", "structure": {"cell": {"a": 6.443, "b": 10.71, "c": 3.843}, "sites": [["Ta", "2a", 0, 0, 0], ["Ta", "4i", 0, 0.302, 0], ["O", "2d", 0, 0, 0.5], ["O", "4j", 0, 0.3147, 0.5], ["O", "8p", 0.1913, 0.1463, 0], ["F", "2b", 0.5, 0, 0]], "relaxed_in": "r²SCAN", "before_relaxation": {"source": "a calculated one from the Materials Project", "space_group": "Cmmm", "cell": {"a": 6.448, "b": 10.729, "c": 3.848}, "sites": [["Ta", "2a", 0, 0, 0], ["Ta", "4i", 0, 0.3022, 0], ["O", "2d", 0, 0, 0.5], ["O", "4j", 0, 0.3151, 0.5], ["O", "8p", 0.1912, 0.1464, 0], ["F", "2b", 0.5, 0, 0]]}}, "values": {"formation_energy_eV_per_atom": -3.161, "energy_above_hull_meV_per_atom": 0, "cohesive_energy_eV_per_atom": 7.22, "band_gap_eV": 2.79, "gap_is_direct": false, "least_direct_gap_eV": 3.44, "density_g_per_cm3": 8.44, "volume_Å3_per_atom": 12.05, "magnetic_order": "none", "formation_energy_with_spin_orbit_eV_per_atom": -3.156, "band_gap_with_spin_orbit_eV": 2.78, "least_direct_gap_with_spin_orbit_eV": 3.42, "dimensions_of_bonding": 3, "is_polar": false, "nearest_neighbours_Å": {"Ta–O": 1.92, "Ta–F": 2.12}, "neighbours": {"Ta1": "6 O (2 at 1.92 and 4 at 1.99 Å) [TaO₆ octahedron, angles 76 to 104°]", "Ta2": "6 O (2 at 1.93, 2 at 2.06 and 2 at 2.07 Å) and 1 F at 2.12 Å [TaO₆F pentagonal bipyramid]", "O1": "2 Ta at 1.92 Å (180° apart)", "O2": "2 Ta at 1.93 Å (172° apart)", "O3": "3 Ta (1 at 1.99, 1 at 2.06 and 1 at 2.07 Å)", "F": "2 Ta at 2.12 Å (180° apart)"}, "shortest_distances_of_other_pairs_Å": {"Ta–Ta": 3.23}, "lowest_mixture_of_other_formulas": [{"formula": "Ta2O5", "space_group": "C2/c", "share_of_atoms": 0.636, "formation_energy_eV_per_atom": -3.09, "structure_is_by_analogy": true}, {"formula": "TaO2F", "space_group": "P3_121", "share_of_atoms": 0.364, "formation_energy_eV_per_atom": -3.283, "structure_is_from": "our own calculations"}], "energy_above_that_mixture_meV_per_atom": -1}, "notes_on_the_results": {"notes": ["A learned potential took the relaxation's first steps, and DFT finished it. Its relaxation looked for no distortion of lower symmetry, except any that an order of spins or orbitals brings. A separate calculation of its harmonic phonons, in the same method, gave an imaginary mode. That may mean that the crystal would distort at 0 K. These values are for the structure as given.", "Through its 6 O, Ta1 shares edges with 2 Ta, and corners with 6 Ta (Ta–O–Ta 144 to 180°). Through its 6 O and 1 F, Ta2 shares edges with 3 Ta, and corners with 5 Ta.", "Learned potentials relaxed some other structures of this formula and put them higher, and DFT didn't calculate them, so one may still be lower.", "No moments survive from a start with parallel spins.", "The band gap is indirect, from the zone-boundary point k = (0, 1, 0.5) to the zone-boundary point k = (0.5, 0.5, 0). The least direct gap lies at the zone-boundary point k = (0.5, 0.5, 0). Here k is in the reciprocal axes of the conventional cell."]}, "run_times": {"relaxation_and_ground_state": ["r²SCAN single point, 3 runs (11 atoms): from 5 s (54 k-points) to 11 s (288 k-points) on 4 vCPUs (Intel Xeon), summing to 23 s.", "r²SCAN relaxation (11 atoms, 72 k-points, 6 steps): 9 s on 4 vCPUs (Intel Xeon).", "r²SCAN single point with band energies, 2 runs (11 atoms, 72 k-points): 4 s (bands at 33 k-points) and 6 s (bands at 86 k-points) on 4 vCPUs (AMD EPYC 9R45).", "r²SCAN+SOC single point with band energies (11 atoms, 54 k-points, bands at 10 k-points): 3 s on one H100 GPU.", "Together these used 2.8 vCPU-minutes and 3 s of an H100."]}}